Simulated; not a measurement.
{"material": "amorphous Al₀.₉Hf₀.₁O₁.₅₅ on InGaAs₂", "family": "amorphous insulators on silicon, germanium and other cubic channels", "design": {"channel": "InGaAs2", "host": "Al", "guest": "Hf", "share": 0.1, "nitrogen": 0}, "what": "one cell of amorphous Al₀.₉Hf₀.₁O₁.₅₅", "formula": "Al42Hf5O73", "method": "Quenched from the melt with the learned potential PET-MAD, which also gave the vibrations, and relaxed with its cell in r²SCAN (our DFT code). The gap with vibrations is from one snapshot, so its difference from the gap at rest is noisy. A gap is at Γ. It passes over one filled level for every 20 anions, and up to as many empty ones that are spread over fewer than ten atoms. Our DFT code is version 0.2.0, and VASP is version 6.6.1, in our patched build r10. PET-MAD gives forces in two ways, as the gradient of its energy and by a quicker direct prediction, which needn't agree with it. This cell was quenched with the gradient, and the glasses in the method's own check against measurements with the direct forces. The optical permittivity is from r²SCAN in VASP.", "check_against_measurements": {"summary": "This method failed its check, against internal photoemission from one group on 12 channels and photoemission from seven groups on silicon. Between channels, a change in the insulator's conduction edge over the channel's valence edge was 0.68 eV off (root mean square), where 0.5 was allowed and predicting no change gives 0.70. A change of insulator was 0.69 eV off for electrons, against 0.64, and 0.87 for holes, against 0.92. Without silica, both were about twice as far off as predicting no change. Against internal photoemission, the conduction edges of insulators other than silica lay 0.5 eV too low on silicon, on average, and 0.5 eV too high on germanium. Barriers for holes were 0.7 eV too high on average, and Al₂O₃'s and HfO₂'s on silicon 0.9 to 2.3 eV too high. Nine of the alloy channels weren't compared, SiGe among them. The channel's gap, which the barrier for electrons subtracts, is unchecked, as are the density, the permittivity and the bonds.", "properties": {}}, "caveats": ["By our own rule, a cell is partly crystallised if its cations' strongest Bragg peak is over half a perfect crystal's. Glassy ones have 0.15 to 0.4 of it, and some lie between.", "The hybrid's gaps of these glasses can miss those of real films by about 2 eV either way. Silica's is 9.9 eV against a measured 8.9 (Afanas'ev and Stesmans, 2000)."], "quench_ps": 13.8, "partly_crystallised": false, "density_g_cm3": 3.778, "optical_permittivity_zz": 2.839, "gap_ev": {"r2scan": 4.468, "hse06": 5.548, "dielectric_dependent_pbe0": 7.306, "dielectric_dependent_pbe0_with_vibrations": 7.082}, "cations": {"Al": {"anions_around": 4.643, "median_bond_angstrom": 1.814}, "Hf": {"anions_around": 6.0, "median_bond_angstrom": 2.095}}, "largest_force_left_ev_angstrom": 0.03, "structure_from_learned_potential": {"lattice_angstrom": [[11.252, 0.0, 0.0], [0.0, 11.252, 0.0], [0.0, 0.0, 11.252]], "sites_fractional": [["O", 0.6836, 0.7513, 0.5602], ["O", 0.6959, 0.6249, 0.3364], ["O", 0.7918, 0.0239, 0.7231], ["O", 0.537, 0.7798, 0.9296], ["O", 0.7292, 0.7369, 0.088], ["O", 0.884, 0.6071, 0.2112], ["O", 0.2987, 0.7966, 0.1056], ["Al", 0.0961, 0.1277, 0.059], ["O", 0.4011, 0.5768, 0.9779], ["O", 0.6576, 0.2975, 0.9969], ["O", 0.6339, 0.5178, 0.5584], ["O", 0.6777, 0.9987, 0.3272], ["O", 0.8429, 0.4006, 0.5884], ["O", 0.4602, 0.846, 0.692], ["Al", 0.201, 0.9212, 0.52], ["O", 0.8703, 0.612, 0.6805], ["Al", 0.6645, 0.8752, 0.4506], ["Al", 0.8429, 0.6832, 0.3471], ["Hf", 0.8571, 0.2479, 0.4932], ["Hf", 0.3337, 0.9791, 0.0588], ["O", 0.2178, 0.4571, 0.8711], ["Al", 0.8347, 0.9822, 0.3444], ["Al", 0.5106, 0.2471, 0.0089], ["Al", 0.7054, 0.3512, 0.1392], ["Al", 0.875, 0.034, 0.8686], ["Hf", 0.2411, 0.2843, 0.9243], ["Al", 0.0067, 0.3507, 0.1062], ["O", 0.9762, 0.4124, 0.8121], ["O", 0.9566, 0.1936, 0.6527], ["Al", 0.1031, 0.1819, 0.5853], ["Al", 0.3135, 0.68, 0.4714], ["Al", 0.8604, 0.5232, 0.8103], ["O", 0.2408, 0.3429, 0.3436], ["O", 0.0427, 0.2761, 0.4659], ["Hf", 0.2197, 0.4176, 0.5412], ["Hf", 0.5486, 0.0932, 0.2421], ["Al", 0.9324, 0.001, 0.6295], ["O", 0.3287, 0.4819, 0.6656], ["O", 0.4508, 0.9364, 0.2041], ["O", 0.5484, 0.7921, 0.3891], ["Al", 0.7322, 0.2794, 0.8652], ["O", 0.4492, 0.6122, 0.5046], ["Al", 0.9368, 0.5212, 0.57], ["O", 0.0353, 0.2112, 0.1847], ["O", 0.3246, 0.745, 0.331], ["Al", 0.6897, 0.3904, 0.6331], ["O", 0.0667, 0.4912, 0.057], ["O", 0.4164, 0.2681, 0.8788], ["O", 0.1751, 0.01, 0.1428], ["Al", 0.4568, 0.7895, 0.262], ["Al", 0.9894, 0.2557, 0.8007], ["O", 0.0079, 0.0048, 0.7825], ["Al", 0.1565, 0.0473, 0.7986], ["Al", 0.2019, 0.775, 0.2359], ["O", 0.0871, 0.0264, 0.5564], ["O", 0.2225, 0.5576, 0.4299], ["O", 0.2457, 0.9641, 0.7047], ["O", 0.0091, 0.7916, 0.0912], ["Al", 0.9243, 0.917, 0.0782], ["O", 0.2548, 0.2325, 0.5505], ["O", 0.9793, 0.0411, 0.0028], ["Al", 0.6636, 0.0955, 0.6615], ["Al", 0.1007, 0.2671, 0.3195], ["O", 0.1686, 0.1219, 0.3497], ["O", 0.4108, 0.191, 0.3124], ["O", 0.4759, 0.1059, 0.0657], ["O", 0.7386, 0.4203, 0.7939], ["Al", 0.3053, 0.1473, 0.4243], ["Al", 0.3452, 0.5532, 0.8217], ["O", 0.9415, 0.9829, 0.2323], ["O", 0.652, 0.2242, 0.212], ["O", 0.506, 0.6687, 0.1758], ["O", 0.8573, 0.3872, 0.1325], ["O", 0.4565, 0.3517, 0.1079], ["Al", 0.3419, 0.323, 0.215], ["O", 0.9205, 0.5721, 0.4246], ["O", 0.1451, 0.8782, 0.3543], ["Al", 0.6969, 0.8033, 0.9553], ["O", 0.7996, 0.9259, 0.9682], ["Al", 0.4935, 0.2386, 0.7452], ["O", 0.1254, 0.6422, 0.2183], ["O", 0.2486, 0.2608, 0.0985], ["Al", 0.6032, 0.647, 0.4665], ["O", 0.0788, 0.4752, 0.6097], ["O", 0.6997, 0.2308, 0.5826], ["O", 0.813, 0.8313, 0.3803], ["Al", 0.4559, 0.9766, 0.5979], ["O", 0.493, 0.6032, 0.7565], ["Al", 0.0679, 0.5037, 0.9023], ["O", 0.8248, 0.3444, 0.3537], ["O", 0.1463, 0.2083, 0.7601], ["Al", 0.1908, 0.5115, 0.279], ["O", 0.3425, 0.8924, 0.909], ["Al", 0.3775, 0.7395, 0.9705], ["O", 0.8612, 0.1969, 0.8729], ["O", 0.3297, 0.488, 0.2083], ["O", 0.3419, 0.0022, 0.4858], ["O", 0.6302, 0.1834, 0.7997], ["O", 0.9119, 0.8485, 0.6133], ["O", 0.9456, 0.6076, 0.9169], ["O", 0.4757, 0.1121, 0.6653], ["Al", 0.8044, 0.7558, 0.6642], ["Al", 0.5553, 0.7456, 0.7734], ["Al", 0.4592, 0.5188, 0.1164], ["Al", 0.8986, 0.4638, 0.2892], ["O", 0.7133, 0.7588, 0.798], ["Al", 0.3088, 0.8288, 0.7447], ["O", 0.0515, 0.4182, 0.2662], ["O", 0.2175, 0.0926, 0.9403], ["Al", 0.4865, 0.5135, 0.6268], ["O", 0.0596, 0.2689, 0.9681], ["O", 0.61, 0.9821, 0.5544], ["O", 0.53, 0.3674, 0.6725], ["Al", 0.6629, 0.6347, 0.1801], ["Al", 0.0001, 0.6373, 0.1039], ["O", 0.2861, 0.6989, 0.8303], ["O", 0.2558, 0.7815, 0.5768], ["Al", 0.0957, 0.0044, 0.2782], ["O", 0.8692, 0.0637, 0.472], ["O", 0.6274, 0.4889, 0.1397]]}, "structure_after_r2scan": {"lattice_angstrom": [[11.308, -0.021, -0.379], [-0.021, 11.311, -0.121], [-0.379, -0.121, 10.988]], "sites_fractional": [["O", 0.6866, 0.7513, 0.5569], ["O", 0.6966, 0.6238, 0.3335], ["O", 0.7916, 0.0285, 0.7186], ["O", 0.5412, 0.7812, 0.9307], ["O", 0.7269, 0.7298, 0.0932], ["O", 0.8946, 0.611, 0.2085], ["O", 0.3017, 0.7938, 0.1047], ["Al", 0.1068, 0.1328, 0.0651], ["O", 0.4043, 0.5749, 0.9747], ["O", 0.662, 0.2986, 0.0024], ["O", 0.6303, 0.5158, 0.5534], ["O", 0.6791, 0.9983, 0.3135], ["O", 0.8385, 0.4037, 0.5791], ["O", 0.4619, 0.8491, 0.6909], ["Al", 0.1949, 0.9219, 0.5273], ["O", 0.8719, 0.614, 0.6879], ["Al", 0.6664, 0.8705, 0.4436], ["Al", 0.8427, 0.6835, 0.3425], ["Hf", 0.852, 0.2531, 0.4823], ["Hf", 0.3284, 0.976, 0.0601], ["O", 0.2278, 0.4496, 0.8733], ["Al", 0.8339, 0.979, 0.339], ["Al", 0.5223, 0.2406, 0.0273], ["Al", 0.7121, 0.3523, 0.1598], ["Al", 0.8788, 0.0387, 0.8693], ["Hf", 0.2639, 0.2839, 0.9445], ["Al", 0.0039, 0.3478, 0.099], ["O", 0.979, 0.4137, 0.8134], ["O", 0.9529, 0.2013, 0.648], ["Al", 0.1005, 0.185, 0.5882], ["Al", 0.3096, 0.6829, 0.47], ["Al", 0.8666, 0.5244, 0.8172], ["O", 0.2389, 0.3464, 0.3502], ["O", 0.0374, 0.2806, 0.4636], ["Hf", 0.2107, 0.4187, 0.5413], ["Hf", 0.5386, 0.0915, 0.2523], ["Al", 0.9289, 0.005, 0.6267], ["O", 0.3327, 0.481, 0.6633], ["O", 0.4405, 0.9403, 0.2166], ["O", 0.5467, 0.7876, 0.3799], ["Al", 0.738, 0.2853, 0.8729], ["O", 0.4483, 0.6175, 0.5027], ["Al", 0.9351, 0.524, 0.5749], ["O", 0.0259, 0.2121, 0.182], ["O", 0.3137, 0.7499, 0.3297], ["Al", 0.6882, 0.3892, 0.6289], ["O", 0.0791, 0.4798, 0.0617], ["O", 0.4233, 0.249, 0.8762], ["O", 0.1748, 0.0037, 0.1501], ["Al", 0.4387, 0.7873, 0.2553], ["Al", 0.9948, 0.2556, 0.8047], ["O", 0.0078, 0.0159, 0.7821], ["Al", 0.158, 0.0513, 0.7969], ["Al", 0.185, 0.7808, 0.2252], ["O", 0.0806, 0.0301, 0.5542], ["O", 0.2185, 0.5586, 0.4332], ["O", 0.239, 0.9615, 0.7045], ["O", 0.03, 0.7958, 0.1076], ["Al", 0.9387, 0.9188, 0.0792], ["O", 0.2525, 0.2352, 0.5586], ["O", 0.9883, 0.0408, 0.0041], ["Al", 0.6645, 0.1019, 0.6511], ["Al", 0.0995, 0.2683, 0.3193], ["O", 0.1671, 0.1269, 0.3547], ["O", 0.409, 0.1937, 0.3285], ["O", 0.4708, 0.0994, 0.0704], ["O", 0.7447, 0.4226, 0.7954], ["Al", 0.306, 0.1468, 0.4377], ["Al", 0.3488, 0.5513, 0.8169], ["O", 0.9408, 0.9852, 0.2332], ["O", 0.6149, 0.2352, 0.2002], ["O", 0.4955, 0.6681, 0.1697], ["O", 0.8575, 0.3942, 0.1169], ["O", 0.4209, 0.3456, 0.0818], ["Al", 0.3403, 0.317, 0.2276], ["O", 0.918, 0.5715, 0.4257], ["O", 0.1366, 0.8777, 0.3599], ["Al", 0.7007, 0.8031, 0.9602], ["O", 0.8086, 0.9217, 0.9705], ["Al", 0.4962, 0.238, 0.7413], ["O", 0.1337, 0.6359, 0.2125], ["O", 0.2395, 0.2401, 0.1206], ["Al", 0.6008, 0.6459, 0.4612], ["O", 0.0785, 0.4811, 0.6163], ["O", 0.698, 0.2327, 0.5656], ["O", 0.8122, 0.8313, 0.3765], ["Al", 0.462, 0.972, 0.5907], ["O", 0.4979, 0.603, 0.7567], ["Al", 0.0828, 0.4968, 0.9059], ["O", 0.8066, 0.35, 0.326], ["O", 0.1487, 0.2085, 0.7596], ["Al", 0.1939, 0.5076, 0.2779], ["O", 0.3462, 0.89, 0.908], ["Al", 0.3854, 0.7377, 0.9711], ["O", 0.8668, 0.2019, 0.8773], ["O", 0.3375, 0.4803, 0.2201], ["O", 0.3348, 0.9986, 0.4882], ["O", 0.6404, 0.1914, 0.7897], ["O", 0.91, 0.8511, 0.6193], ["O", 0.9616, 0.6084, 0.929], ["O", 0.484, 0.1134, 0.6498], ["Al", 0.8065, 0.7579, 0.6694], ["Al", 0.5563, 0.7457, 0.7724], ["Al", 0.4506, 0.5115, 0.1159], ["Al", 0.9025, 0.4687, 0.2832], ["O", 0.7147, 0.7594, 0.8003], ["Al", 0.3102, 0.8292, 0.7428], ["O", 0.05, 0.4186, 0.2707], ["O", 0.2224, 0.0925, 0.9454], ["Al", 0.4874, 0.5132, 0.6226], ["O", 0.0722, 0.2673, 0.9659], ["O", 0.6096, 0.9815, 0.541], ["O", 0.5306, 0.366, 0.6665], ["Al", 0.6487, 0.6332, 0.1765], ["Al", 0.0057, 0.6349, 0.1003], ["O", 0.2919, 0.6968, 0.8236], ["O", 0.2534, 0.7811, 0.5782], ["Al", 0.0958, 0.0051, 0.2842], ["O", 0.8626, 0.0678, 0.4693], ["O", 0.6137, 0.4814, 0.1466]]}, "run_times": ["r²SCAN and HSE06 on the channel's crystal in our DFT code (8 atoms): 279 s on 16 vCPUs (AMD EPYC).", "melt and quench of the insulator on the channel with PET-MAD, 10 runs (263 atoms): 598 to 1,430 s each on 16 vCPUs (AMD EPYC, Intel Xeon).", "r²SCAN relaxation of the stack in our DFT code, 10 runs (263 atoms): 203 to 567 s each on 16 vCPUs (AMD EPYC, Intel Xeon).", "melt, quench and vibrations of the glass with PET-MAD, on its energy's gradient, 6 runs (120 atoms): 5,559 to 5,728 s each on 4 vCPUs (AMD EPYC).", "r²SCAN relaxation of the glass in our DFT code, 6 runs (120 atoms): 136 to 316 s each on 16 vCPUs (AMD EPYC, Intel Xeon).", "levels of the glass in our DFT code, once with HSE06 and twice with dielectric-dependent PBE0, 6 runs (120 atoms): 265 to 451 s each on 16 vCPUs (AMD EPYC, Intel Xeon)."]}